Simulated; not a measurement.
{"formula": "Rb3TaPo3Se", "space_group": "R3m", "property": "effective masses", "method": {"name": "r²SCAN+rVV10 without spin–orbit coupling or phonons, as the bare bands' conductivity masses, averaged over each edge's carriers at 300 K", "program": "The DFT code and BoltzTraP2 26.3.1", "known_error": "Without spin–orbit coupling, masses in compounds of Tl, Pb, Bi, Po or At can be far off, and in our tests on two lead chalcogenides were about four times the measured ones or more."}, "notes": ["A carrier's mass is the harmonic mean over directions.", "The distance to the next band is the least at one k-point, among the states within 0.1 eV of the edge.", "Spin–orbit coupling on its heavy atoms can change the masses markedly.", "Coordinates of k are in the reciprocal axes of the conventional cell.", "The remaining notes are on the crystal's structure and ground state.", "One compound that might be among its lowest competing phases, Ta₂₁Po₁₃ (structure by analogy, space group P6mm, with 136 atoms in its primitive cell), went uncalculated, so the energy above the hull may be too low.", "Nearly all the compounds of Po from which the hull is built are copies of like elements' compounds, so a missing competing phase is likelier than usual.", "Without spin–orbit coupling, the gap in r²SCAN+rVV10 of a compound of Pb, Bi or Po can be far wider than the real one, as it is in PbTe and Bi₂Te₃.", "With spin–orbit coupling a gap in r²SCAN+rVV10 is usually too narrow, so it needn't be nearer the real one than the gap without."], "structure": {"cell": {"a": 12.504, "c": 7.454}, "sites": [["Rb", "9b", 0.1523, 0.8477, 0], ["Ta", "3a", 0, 0, 0.6257], ["Po", "9b", 0.1196, 0.8804, 0.5114], ["Se", "3a", 0, 0, 0.9426]], "relaxed_in": "r²SCAN+rVV10", "starting_structure": "a guess, made by putting other elements into another crystal's structure, with its cell estimated from like compounds, by learned potentials and a fit to DFT's volumes"}, "values": {"electron_mass_mₑ": 1.1, "electron_masses_by_direction_mₑ": {"in the ab plane": 0.9, "along c": 2.1}, "electron_density_of_states_mass_mₑ": 2.0, "effective_density_of_conduction_states_at_300_K_per_cm3": 7e+19, "conduction_bottom_at": "zone-boundary point k = (0, 1, 0.5)", "distance_to_the_next_conduction_band_eV": 0.0, "hole_mass_mₑ": 0.74, "hole_masses_by_direction_mₑ": {"in the ab plane": 0.57, "along c": 1.7}, "hole_density_of_states_mass_mₑ": 0.79, "effective_density_of_valence_states_at_300_K_per_cm3": 1.7e+19, "valence_top_at": "zone-boundary point k = (0, 1, 0.5)", "distance_to_the_next_valence_band_eV": 0.32}, "ground_state": {"method": "r²SCAN+rVV10", "program": "dft", "energy_above_hull_meV_per_atom": 25, "magnetic_order": "none"}, "notes_on_the_results": {"notes": ["Two bands meet at the conduction bottom, to within 5 meV."]}, "run_times": {"this_property": ["r²SCAN+rVV10 single point with band energies (8 atoms, 3×3×3 k-mesh, bands at 26 k-points): 22 s on 4 vCPUs (AMD EPYC).", "r²SCAN+rVV10 single point with band energies, 4 runs (8 atoms, 3×3×3 k-mesh): from 42 s (bands at 140 k-points) to 75 s (bands at 320 k-points) on 16 vCPUs, summing to 3.5 min.", "BoltzTraP2, band interpolation and Boltzmann transport (8 atoms, 5 bands, 249 irreducible k-points): 4 s on 4 vCPUs (Intel Xeon).", "Together these used 57 vCPU-minutes."]}}